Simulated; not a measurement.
{"formula": "La3Co2Zn9", "space_group": "Immm", "property": "relaxed structure and formation energy", "method": {"name": "r²SCAN", "program": "dft", "known_error": "On magnetic metals in our tests, it missed measured formation enthalpies by 0.08 eV per atom and volumes by 2% on average. Its competing phases and elements may have used any of our builds. Put on one zero, their energies agreed within 0.13 meV per atom in nine of ten, but about one magnetic run in fifty ended in another state."}, "notes": ["A learned potential took the relaxation's first steps, and DFT finished it. No distortion of lower symmetry was looked for, except any that an order of spins or orbitals brings, so the crystal may be unstable against one.", "The hull is built from a list of measured and predicted phases of these elements, in the same method. Most of those were relaxed by a learned potential and then loosely by DFT, which in a few left the potential's cell as it was.", "In our tests the cohesive energies of 22 transition metals missed by 0.4 eV per atom on average, and a compound carries its elements' errors in proportion.", "The states at the Fermi level are averaged over about 0.1 eV.", "A label such as La1 counts that element's sites, in the structure's order.", "The formation energy is relative to double hcp La, ferromagnetic fcc Co (lower in r²SCAN than its usual form) and hcp Zn.", "Our list of phases has no other structure of this formula, so none was compared.", "r²SCAN puts the magnetic metals Cr, Fe and Co too low in energy beside many of their compounds, so one that has been made can seem unstable, most of all where that element is among its competing phases. In our tests, the formation energies of CoSb, Co₂P, Zr₂Co, HfCo₂, FeGe, FeSi and Cr₃Si lay about 0.1 to 0.2 eV per atom above measured ones, but those of Pt's alloys with Cr or Fe (CrPt₃, FePt, FePt₃ and Fe₃Pt) lay about as far below.", "r²SCAN can give a metal moments that are too large, or that the real one lacks, and can choose the wrong order."], "structure": {"cell": {"a": 4.422, "b": 9.025, "c": 13.144}, "sites": [["La", "2a", 0, 0, 0], ["La", "4i", 0, 0, 0.3047], ["Co", "4h", 0, 0.1983, 0.5], ["Zn", "2d", 0.5, 0, 0.5], ["Zn", "8l", 0, 0.2841, 0.1247], ["Zn", "8l", 0, 0.3548, 0.3414]], "relaxed_in": "r²SCAN", "before_relaxation": {"source": "a calculated one from the Alexandria database", "space_group": "Immm", "cell": {"a": 4.428, "b": 9.598, "c": 12.307}, "sites": [["La", "2a", 0, 0, 0], ["La", "4i", 0, 0, 0.3052], ["Co", "4h", 0, 0.1639, 0.5], ["Zn", "2d", 0.5, 0, 0.5], ["Zn", "8l", 0, 0.2837, 0.1171], ["Zn", "8l", 0, 0.3498, 0.3492]]}}, "values": {"formation_energy_eV_per_atom": -0.236, "energy_above_hull_meV_per_atom": 92, "cohesive_energy_eV_per_atom": 2.7, "band_gap_eV": 0.0, "states_at_fermi_level_per_eV_per_atom": 0.64, "unenhanced_sommerfeld_coefficient_mJ_per_K2_per_mol_of_atoms": 1.51, "density_g_per_cm3": 7.11, "volume_Å3_per_atom": 18.73, "magnetic_order": "antiferromagnetic", "kind_of_order_is_decided_in_this_method": true, "net_moment_μB_per_formula_unit": 0.0, "dimensions_of_bonding": 3, "is_polar": false, "nearest_neighbours_Å": {"Co–Zn": 2.52, "Zn–Zn": 2.55, "La–Zn": 3.04}, "neighbours": {"La1": "12 Zn (4 at 3.04 and 8 at 3.31 Å), 4 Co at 3.51 Å and 2 La at 4.00 Å", "La2": "14 Zn at 3.09 to 3.49 Å, 2 Co at 3.13 Å and 1 La at 4.00 Å", "Co": "8 Zn (2 at 2.52, 4 at 2.76 and 2 at 2.84 Å) and 4 La (2 at 3.13 and 2 at 3.51 Å)", "Zn1": "4 Zn at 2.55 Å, 4 Co at 2.84 Å and 4 La at 3.39 Å", "Zn2": "4 Zn (1 at 2.55, 2 at 2.58 and 1 at 2.92 Å), 2 Co at 2.76 Å and 4 La (1 at 3.04, 2 at 3.09 and 1 at 3.49 Å) [1 more Zn at 3.28 Å]", "Zn3": "1 Co at 2.52 Å, 4 Zn (2 at 2.58, 1 at 2.62 and 1 at 2.92 Å) and 5 La (2 at 3.21, 1 at 3.24 and 2 at 3.31 Å)"}, "shortest_distances_of_other_pairs_Å": {"Co–Co": 3.58}, "lowest_mixture_of_other_formulas": [{"formula": "LaZn4", "space_group": "Cmcm", "share_of_atoms": 0.536, "formation_energy_eV_per_atom": -0.372, "structure_is_from": "the Materials Project"}, {"formula": "LaZn2", "space_group": "Imma", "share_of_atoms": 0.321, "formation_energy_eV_per_atom": -0.4, "structure_is_from": "the Materials Project"}, {"formula": "Co", "share_of_atoms": 0.143}], "energy_above_that_mixture_meV_per_atom": 92}, "run_times": {"relaxation_and_ground_state": ["The learned potential PET-OMat, first guess at the structure, which DFT may not use (14 atoms): 7 s on 4 vCPUs (Intel Xeon).", "r²SCAN single point, 2 runs (14 atoms): 17 s (189 k-points, light settings) and 18 s (45 k-points, spin-polarised) on 4 vCPUs.", "r²SCAN single point, 20 runs (spin-polarised): from 14 s (14 atoms, 189 k-points, light settings) to 1.9 min (56 atoms, 108 k-points, light settings) on 16 vCPUs, summing to 16 min.", "r²SCAN relaxation, 4 runs (spin-polarised): from 20 s (14 atoms, 144 k-points, 3 steps) to 2.3 min (28 atoms, 288 k-points, 5 steps) on 16 vCPUs, summing to 4.8 min.", "r²SCAN single point with band energies (28 atoms, 288 k-points, bands at 155 k-points, spin-polarised): 3.3 min on 16 vCPUs (AMD EPYC).", "Together these used 6.4 vCPU-hours."]}}